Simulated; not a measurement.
{"formula": "ScCu4Zn4", "space_group": "I4/mmm", "property": "optical response and colour of a metal", "method": {"name": "r²SCAN", "program": "dft", "known_error": "In our tests on 21 metals, its reflectance near 633 nm missed the measured one by 4 percentage points in the median, but by 19 to 28 in copper, TiN and AuAl₂, and in an earlier test by 38 in VN."}, "notes": ["The spectrum is that of independent particles, without local fields or spin–orbit coupling. The free electrons' damping isn't calculated, but taken as 0.1 eV. The transitions between bands are smeared by 0.1 eV, and their lifetimes, which would smooth peaks and dips, are left out.", "A reflectance is a flat surface's at normal incidence, and the colour is that of its mirror reflection in daylight. They and ε are means over polarisations. The film is free-standing and has that mean ε, and the sunlight is AM1.5G. The sphere is far smaller than the wavelength, and a value for a range is a mean over photon energy.", "r²SCAN puts the filled d bands of Cu too high, so any transitions from them begin too low, in a true metal by some tenths of an eV.", "The lowest plasmon is taken as the first energy at which ε₁ rises through zero with an ε₂ under 2, or under 5 if that zero is sharp. The strongest peak of energy loss can lie far higher. Over 8 eV ε₁ often grazes zero, so the plasmon can be many eV wide, and another zero could have counted. Its energy hasn't been tested against measurement."], "structure": {"cell": {"a": 8.469, "c": 3.432}, "sites": [["Sc", "2a", 0, 0, 0], ["Cu", "8h", 0.3257, 0.3257, 0], ["Zn", "8i", 0.33, 0, 0]], "relaxed_in": "r²SCAN", "starting_structure": "a calculated one from the Alexandria database"}, "values": {"unscreened_plasma_energy_of_free_electrons_eV": 6.13, "least_unscreened_plasma_energy_over_polarisations_eV": 5.41, "polarisation_of_plasmon_and_onset": "along c", "lowest_plasmon_eV": 11.68, "interband_onset_eV": null, "reflectance_percent": {"450 nm": 58, "550 nm": 66, "633 nm": 70, "650 nm": 69}, "permittivity_at_633_nm": {"ε1": -13, "ε2": 19}, "interband_ε2": {"0.5 eV": 73, "0.75 eV": 53, "1 eV": 39, "1.25 eV": 32, "1.5 eV": 25, "2 eV": 17, "3 eV": 11, "5 eV": 7.1}, "plasmonic_quality_−ε1/ε2_at_633_nm": 0.7, "colour_CIELAB": {"L*": 85, "a*": 0, "b*": 7, "C*": 7}, "sunlight_absorbed_by_an_opaque_piece_percent": 30, "daylight_through_a_10_nm_film_percent": 25, "width_of_hyperbolic_range_eV": 0.0, "absorption_of_a_small_sphere_in_water_um2_per_um3": {"400 to 700 nm": 18, "700 to 1350 nm": 3.6}, "mean_interband_ε2_from_800_to_2500_nm": 41}, "ground_state": {"method": "r²SCAN", "program": "dft", "energy_above_hull_meV_per_atom": 110, "magnetic_order": "none"}, "notes_on_the_results": {"notes": ["The free electrons' plasma energy is 6.13 eV (5.4 across c and 7.4 along c). The plasmon is given for light polarised along c, where the crystal conducts best. With the transitions between bands, the lowest plasmon lies at 11.68 eV, where that polarisation's ε₁ rises through zero and ε₂, with the free electrons' part, is 1.1.", "For light polarised along c, the ε₂ of the transitions between bands is already over 1 at 0.3 eV, the lowest energy that is looked at, so no onset is given. A clear window, in which it stays under 1 just above the plasmon, is looked for only where the plasmon lies under 5 eV.", "At 633 nm, depending on the polarisation, it reflects 67% across c and 75% along c, a contrast of 9 points by the unrounded values.", "The absorption of a small sphere of it in water has no strong, clear peak between 0.5 and 5 eV, but rises to 72 μm² per μm³ by 5 eV. The sphere's plasmon needs ε₁ near −3.5 and a small ε₂."]}, "run_times": {"this_property": ["r²SCAN single point with independent-particle optics (9 atoms, 648 k-points, 113 bands, k·p interpolation between the k-points): 2.8 min on 4 vCPUs (Intel Xeon)."]}}